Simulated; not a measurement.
{"formula": "SrTe", "space_group": "Fm-3m", "property": "the elastic constants, and the bulk, shear and Young's moduli", "method": {"name": "small strains, starting from the crystal as relaxed in MS2", "program": "VASP 6.6.1", "run_in": "MS2", "as_run": ["VASP strained the relaxed crystal, in MS2."], "in_general": "The cell is strained slightly along each independent direction, its atoms are relaxed, and the elastic constants are read from the stresses, in the ground state's own method and magnetic order. The moduli are Hill's means for a dense polycrystal at 0 K. They say how a perfect crystal gives at first, and nothing of when it yields or breaks. Our DFT code, VASP or ABINIT gives the forces and stresses, and our own scripts fit the constants to them. Outside our DFT code they also relax the atoms, and they correct VASP's stress for its cutoff."}, "notes": ["VASP strained the relaxed crystal, in MS2."], "values": {"bulk_modulus_in_GPa": 35, "shear_modulus_in_GPa": 22, "Young's_modulus_in_GPa": 55}, "structure": {"cell": {"a": 6.681}, "sites": [["Sr", "4a", 0, 0, 0], ["Te", "4b", 0.5, 0.5, 0.5]], "relaxed_in": "MS2", "starting_structure": "a calculated one from the Materials Project"}, "notes_on_the_results": {"notes": ["Elastic constants in GPa (atoms relaxed under strains of about 1%): C₁₁ = 85.1, C₁₂ = 10.6, C₄₄ = 15.7.", "A polycrystal, by Hill's mean: bulk modulus 35.4 GPa, shear modulus 22.4 GPa, Young's modulus 55.4 GPa, Poisson's ratio 0.24."]}, "run_times": {"this_calculation": ["The learned potential PET-OMat, finite-difference Hessian to precondition DFT's relaxation, 2 runs (2 atoms): 1 s each on 4 vCPUs (AMD EPYC).", "VASP, MS2 relaxation in a fixed cell for the elastic constants, 2 runs (2 atoms, 6×6×6 k-mesh, 1 step): 30 s each on 4 vCPUs (AMD EPYC).", "Together these used 4.1 vCPU-minutes."]}}